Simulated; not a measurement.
{"formula": "YScMgGa", "space_group": "F-43m", "property": "orbital make-up of the electronic states", "method": {"name": "r²SCAN, with Löwdin's projections of the states", "program": "our DFT code", "known_error": "In our tests on 61 crystals, our DFT code and VASP agreed within 0.05 eV on a centre and 1 point on a share nine times in ten, but another choice of orbitals often changes a share by 10 to 60% of itself, and typically moves a centre by 0.1 eV, or by 0.3 for an early metal's d and 0.7 for a metal's p."}, "notes": ["Our DFT code projects the states on free atoms' orbitals, made orthogonal by Löwdin's method, and our own script averages over energy, so counts and shares are approximate.", "A shell's centre is the mean energy of the middle 80% of its filled states, over all its element's atoms, and its marks are the means around their 10% and 90% points. Its count includes its share of the bonds, so a formally empty shell has one too.", "Energies are from the Fermi level, and states are counted down to −17 eV. A shell may have gaps between its marks, so its centre is a mean and needn't be a level. Weight in a distant band can pull a mark far out, and the centre too.", "Densities of states are of both spins, and are converged to about 5%, except beside narrow peaks and in dips. Those at the Fermi level are averaged over about 0.1 eV, so beside a steep edge they take in its tail.", "The rest of the states lies in shells that aren't named, such as most elements' outer s, or in no orbital, as between the atoms. Most metals' empty p shells aren't projected on, so their neighbours' counts and shares take in part of that weight.", "The d shells of Y and Sc are wide enough to take in part of the neighbours' states, so their weight in the filled states and at the Fermi level can be too high."], "structure": {"cell": {"a": 7.09}, "sites": [["Y", "4a", 0, 0, 0], ["Sc", "4b", 0.5, 0.5, 0.5], ["Mg", "4c", 0.25, 0.25, 0.25], ["Ga", "4d", 0.75, 0.75, 0.75]], "relaxed_in": "r²SCAN", "starting_structure": "a calculated one from the Alexandria database"}, "values": {"filled_shells": {"Y 4d": {"electrons_per_atom": 2.5, "centre_eV": -1.74, "lower_mark_eV": -4.7, "upper_mark_eV": -0.2}, "Sc 3d": {"electrons_per_atom": 1.9, "centre_eV": -1.25, "lower_mark_eV": -3.8, "upper_mark_eV": -0.1}, "Ga 4s": {"electrons_per_atom": 1.3, "centre_eV": -6.48, "lower_mark_eV": -7.3, "upper_mark_eV": -4.5}, "Ga 4p": {"electrons_per_atom": 2.9, "centre_eV": -2.11, "lower_mark_eV": -4.0, "upper_mark_eV": -0.9}}, "states_at_the_fermi_level_per_eV_per_atom": 0.62, "mean_states_per_eV_per_atom_in_ranges_from_the_fermi_level": {"−1.5 to 0 eV": 0.61, "−0.3 to 0 eV": 0.72, "0 to 0.3 eV": 0.6, "0 to 1.5 eV": 0.97}, "shares_at_the_fermi_level_percent": {"Sc 3d": 47, "Y 4d": 37, "Ga 4p": 2, "the rest": 14}, "states_at_the_fermi_level_per_eV_per_atom_of_its_element": {"Y 4d": 0.92, "Sc 3d": 1.17, "Ga 4s": 0.01, "Ga 4p": 0.055}}, "ground_state": {"method": "r²SCAN", "program": "our DFT code", "energy_above_hull_meV_per_atom": 88, "magnetic_order": "none"}, "notes_on_the_results": {"notes": ["Within 1.5 eV of the Fermi level the density of states, per eV and atom and averaged over about 0.1 eV, is highest (1.80) at +1.40 eV. Within 1.5 eV of the Fermi level it is lowest (0.39) at −0.50 eV."]}, "run_times": {"this_property": ["Our DFT code, r²SCAN single point with density of states (4 atoms, 9×9×9 k-mesh, 16×16×16 k-mesh for the density of states): 19 s on 4 vCPUs (AMD EPYC)."]}}